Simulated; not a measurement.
{"formula": "Ca6SnO8", "space_group": "Fm-3m", "property": "core-level binding energy in X-ray photoemission", "of": {"line": "Ca 2p3/2"}, "method": {"name": "HSE06 without the valence electrons' spin–orbit coupling, with a core electron taken out of one atom in a supercell of 60 atoms, and the valence electrons relaxed (ΔSCF)", "program": "dft", "known_error": "In our tests without moments, this calculation in HSE06 missed 25 measured lines of B to Ti by 0.45 eV on average, mostly on the low side."}, "notes": ["The hole leaves the supercell charged. The DFT code adds 0.64 eV for its periodic images, with the electrons' permittivity of 3.3 that it gives in r²SCAN.", "Counted from the valence band's top, an energy tells as much of that top as of the atom's charge, and a spectrum that is counted from the Fermi level would lie higher.", "The energies are the calculation's own, with no measured line to set their scale. In the supercell, the DFT code's search for a lower state of the electrons was off. Satellites, vibrations and surfaces are left out.", "The remaining notes are on the crystal's structure and ground state.", "The gap in r²SCAN is typically 20 to 30% too narrow, by our tests."], "structure": {"cell": {"a": 9.521}, "sites": [["Ca", "24d", 0, 0.25, 0.25], ["Sn", "4a", 0, 0, 0], ["O", "8c", 0.25, 0.25, 0.25], ["O", "24e", 0.2208, 0, 0]], "relaxed_in": "r²SCAN", "starting_structure": "a calculated one, made by putting other elements into a structure from the Materials Project or the Crystallography Open Database and relaxing it with the learned potential PET-OMat"}, "values": {"binding_energy_from_the_valence_band_top_eV": 342.33, "counted_from": "the valence band's top"}, "ground_state": {"method": "r²SCAN", "program": "dft", "energy_above_hull_meV_per_atom": 14, "magnetic_order": "none"}, "notes_on_the_results": {"notes": ["The same calculation in plain r²SCAN gives 345.55 eV. Part of that difference is the core's own, and alike in all of the element's crystals."]}, "run_times": {"this_property": ["HSE06 single point (15 atoms, 16 k-points): 5 s on 16 vCPUs (AMD EPYC).", "r²SCAN DFPT permittivity and Born charges with their ground state (15 atoms, 4×4×4 k-mesh, 4×4×4 k-mesh for the density and further k-points of its own for the field's response): 6 s on 16 vCPUs (AMD EPYC).", "pydefect, image-charge correction: 2 s on 4 vCPUs (Intel Xeon).", "HSE06 ΔSCF core-level binding energy from a ground state and a spin-polarised core-hole run (60 atoms, 4 k-points): 10 min on 16 vCPUs (AMD EPYC).", "r²SCAN single point (15 atoms, 16 k-points): 6 s on 4 vCPUs (AMD EPYC).", "r²SCAN ΔSCF core-level binding energy from a ground state and a spin-polarised core-hole run (60 atoms, 4 k-points): 27 s on 16 vCPUs (AMD EPYC).", "Together these used 2.9 vCPU-hours."]}}